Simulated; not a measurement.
{"formula": "BPO4", "space_group": "P3_121", "property": "band gap", "method": {"name": "HSE06, without phonons or spin–orbit coupling, but for the values that name the coupling", "program": "dft"}, "notes": ["The remaining notes are on the crystal's structure and ground state.", "A real form can lie above another if it is made at high pressure or temperature. DFT can also misrank two forms, as r²SCAN puts rutile above anatase, and hcp Co above bcc."], "caution": "The crystal's structure or ground state is in some doubt; see the notes after the results.", "values": {"band_gap_eV": 9.35, "gap_type": "indirect", "valence_top_at": "K", "conduction_bottom_at": "Γ", "least_direct_gap_eV": 9.49, "least_direct_gap_at": "Γ", "band_gap_with_spin_orbit_eV": 9.35}, "structure": {"cell": {"a": 4.477, "c": 9.943}, "sites": [["B", "3a", 0.4661, 0, "1/3"], ["P", "3b", 0.4654, 0, "5/6"], ["O", "6c", 0.1232, 0.7183, 0.7764], ["O", "6c", 0.1358, 0.7293, 0.2812]], "relaxed_in": "r²SCAN", "starting_structure": "a measured one from the Crystallography Open Database"}, "ground_state": {"method": "r²SCAN", "program": "dft", "energy_above_hull_meV_per_atom": 27, "band_gap_eV": 8.07, "magnetic_order": "none"}, "notes_on_the_results": {"notes": ["Spin–orbit coupling doesn't change the gap in r²SCAN on this structure, and so is taken not to change HSE06's.", "The remaining notes are on the crystal's structure and ground state.", "The crystal lies 27 meV per atom above another structure of this formula, a measured one (COD 1010299) in space group I-4."], "on_the_method": {"known_error": "In our tests on 19 crystals other than halides to which it gave over 6 eV, HSE06 missed the measured gap, mostly an edge of absorption, by 0.65 eV on average, and was usually too narrow."}}, "run_times": {"this_property": ["HSE06 single point with band energies (18 atoms, 36 k-points, bands at 1 k-point): 15 s on 16 vCPUs (AMD EPYC).", "r²SCAN+SOC single point with band energies (18 atoms, 75 k-points, with a search for the band edges over many further k-points): 18 s on 16 vCPUs (AMD EPYC).", "Together these used 8.8 vCPU-minutes.", "Of these, the runs added for a study of the band edges with spin–orbit coupling (methods run: r²SCAN+SOC) used 4.8 vCPU-minutes.", "A calculation may also rest on runs that weren't added for it."]}}